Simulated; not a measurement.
{"material": "amorphous Ca₂La₂O₅ on Si", "family": "amorphous insulators on silicon, germanium and other cubic channels", "design": {"channel": "Si", "host": "La", "guest": "Ca", "share": 0.5, "nitrogen": 0}, "what": "one periodic stack of amorphous Ca₂La₂O₅ and Si(001), with two interfaces", "formula": "Ca24La24O76Si88", "method": "A stack is periodic, with two abrupt interfaces on Si(001), and has no native oxide, interlayer, hydrogen or fixed charge. The insulator has just enough extra anions to take the electrons of the faces' cut bonds. The insulator was melted and quenched between the faces by the learned potential PET-MAD, with every mass set to 25 u, under restraints that keep the channel whole, its back bonds free of anions, the anions apart and the film unpolarised. Then r²SCAN relaxed it for up to about eight steps at one k-point, with the channel's inner planes held, and lined up the two sides by the potentials at their atoms. The insulator's edges are medians over 6 cells of the glass alone, which PET-MAD quenched and r²SCAN relaxed. They are from PBE0 with 1/ε∞ of exact exchange, in one snapshot of PET-MAD's zero-point and 300 K vibrations. The channel's edges are HSE06's at r²SCAN's lattice, with the valence edge raised as spin–orbit coupling raises r²SCAN's. The code is our DFT code, but for the channel's lattice and spin–orbit shift and the glass's ε∞, which are VASP's.", "check_against_measurements": {"summary": "This method failed its check, against internal photoemission from one group on 12 channels and photoemission from seven groups on silicon. Between channels, a change in the insulator's conduction edge over the channel's valence edge was 0.68 eV off (root mean square), where 0.5 was allowed and predicting no change gives 0.70. A change of insulator was 0.69 eV off for electrons, against 0.64, and 0.87 for holes, against 0.92. Without silica, both were about twice as far off as predicting no change. Against internal photoemission, the conduction edges of insulators other than silica lay 0.5 eV too low on silicon, on average, and 0.5 eV too high on germanium. Barriers for holes were 0.7 eV too high on average, and Al₂O₃'s and HfO₂'s on silicon 0.9 to 2.3 eV too high. Nine of the alloy channels weren't compared, SiGe among them. The channel's gap, which the barrier for electrons subtracts, is unchecked, as are the density, the permittivity and the bonds.", "properties": {}}, "caveats": ["The potential feels no long-range field, and it sets where the ions near the interface end up, and so the interface's dipole. Melting eight pairs again in r²SCAN moved their mean barriers by up to 0.7 eV, and the standard errors leave that out.", "A stack has a gap if r²SCAN gives it over 0.3 eV at its one k-point. The others are averaged in, and the mean is unsound if they are the majority.", "By our own rule, a cell is partly crystallised if its cations' strongest Bragg peak is over half a perfect crystal's. Glassy ones have 0.15 to 0.4 of it, and some lie between.", "The hybrid's gaps of these glasses can miss those of real films by about 2 eV either way. Silica's is 9.9 eV against a measured 8.9 (Afanas'ev and Stesmans, 2000)."], "against_photoemission": "This very pair wasn't compared. In the check's AlLaO₃ on Si, the insulator's conduction edge over the channel's valence edge is within 0.1 eV of one group's measured value, and the barrier for holes is 0.36 eV above what follows from that group's gap of the insulator. In the check's LaLuO₃ on Si, the insulator's conduction edge over the channel's valence edge is 0.12 eV below one group's measured value, and the barrier for holes is 0.21 eV above what follows from that group's gap of the insulator. In the check's LaScO₃ on Si, the insulator's conduction edge over the channel's valence edge is 0.18 eV below one group's measured value, and the barrier for holes is within 0.1 eV of what follows from that group's gap of the insulator. This design may miss by another amount.", "this_stack": {"electron_barrier_ev": 1.796, "hole_barrier_ev": 2.142, "r2scan_gap_at_one_k_point_ev": 1.094}, "mean_of_all_stacks": {"electron_barrier_ev": 1.718, "hole_barrier_ev": 2.22, "percent_with_a_gap": 100.0}, "partly_crystallised": false, "strongest_bragg_peak_of_the_cations": 0.226, "mean_atom_of_the_channel_faces": {"bonds_to_insulator_anions": 2.0, "bonds_to_insulator_cations": 0.0, "bonds_along_the_face": 0.0, "share_with_under_four_bonds": 0.0}, "largest_force_left_ev_angstrom": 0.043, "quench_ps": 13.8, "structure_from_learned_potential": {"lattice_angstrom": [[10.88, 0.0, 0.0], [0.0, 10.88, 0.0], [0.0, 0.0, 33.687]], "sites_fractional": [["Si", 0.987, 0.9766, 0.403], ["Si", 0.2739, 0.2735, 0.4063], ["Si", 0.0291, 0.5151, 0.4065], ["Si", 0.2259, 0.7323, 0.4101], ["Si", 0.5248, 0.0111, 0.4046], ["Si", 0.7373, 0.2262, 0.4026], ["Si", 0.4817, 0.4796, 0.4109], ["Si", 0.7751, 0.7615, 0.4], ["Si", 0.1355, 0.379, 0.3643], ["Si", 0.3775, 0.1242, 0.3663], ["Si", 0.1293, 0.8693, 0.3642], ["Si", 0.3748, 0.6251, 0.3694], ["Si", 0.625, 0.377, 0.3665], ["Si", 0.8821, 0.1235, 0.3633], ["Si", 0.6275, 0.8708, 0.363], ["Si", 0.8857, 0.6179, 0.3632], ["Si", 0.0051, 0.2539, 0.3241], ["Si", 0.2518, 0.0007, 0.3245], ["Si", 0.0021, 0.7498, 0.3226], ["Si", 0.2554, 0.505, 0.3238], ["Si", 0.501, 0.2504, 0.3243], ["Si", 0.7515, 0.0005, 0.3228], ["Si", 0.4969, 0.7466, 0.3249], ["Si", 0.7504, 0.4991, 0.3241], ["Si", 0.125, 0.125, 0.2826], ["Si", 0.375, 0.375, 0.2826], ["Si", 0.125, 0.625, 0.2826], ["Si", 0.375, 0.875, 0.2826], ["Si", 0.625, 0.125, 0.2826], ["Si", 0.875, 0.375, 0.2826], ["Si", 0.625, 0.625, 0.2826], ["Si", 0.875, 0.875, 0.2826], ["Si", 0.0, 0.0, 0.2422], ["Si", 0.25, 0.25, 0.2422], ["Si", 0.0, 0.5, 0.2422], ["Si", 0.25, 0.75, 0.2422], ["Si", 0.5, 0.0, 0.2422], ["Si", 0.75, 0.25, 0.2422], ["Si", 0.5, 0.5, 0.2422], ["Si", 0.75, 0.75, 0.2422], ["Si", 0.125, 0.375, 0.2019], ["Si", 0.375, 0.125, 0.2019], ["Si", 0.125, 0.875, 0.2019], ["Si", 0.375, 0.625, 0.2019], ["Si", 0.625, 0.375, 0.2019], ["Si", 0.875, 0.125, 0.2019], ["Si", 0.625, 0.875, 0.2019], ["Si", 0.875, 0.625, 0.2019], ["Si", 0.0, 0.25, 0.1615], ["Si", 0.25, 0.0, 0.1615], ["Si", 0.0, 0.75, 0.1615], ["Si", 0.25, 0.5, 0.1615], ["Si", 0.5, 0.25, 0.1615], ["Si", 0.75, 0.0, 0.1615], ["Si", 0.5, 0.75, 0.1615], ["Si", 0.75, 0.5, 0.1615], ["Si", 0.125, 0.125, 0.1211], ["Si", 0.375, 0.375, 0.1211], ["Si", 0.125, 0.625, 0.1211], ["Si", 0.375, 0.875, 0.1211], ["Si", 0.625, 0.125, 0.1211], ["Si", 0.875, 0.375, 0.1211], ["Si", 0.625, 0.625, 0.1211], ["Si", 0.875, 0.875, 0.1211], ["Si", 0.9977, 0.0018, 0.0809], ["Si", 0.2496, 0.2528, 0.0815], ["Si", 0.9995, 0.5007, 0.0802], ["Si", 0.2506, 0.7506, 0.0793], ["Si", 0.4994, 0.0005, 0.0796], ["Si", 0.7493, 0.2519, 0.0799], ["Si", 0.4978, 0.5045, 0.081], ["Si", 0.7461, 0.7527, 0.0817], ["Si", 0.129, 0.3789, 0.0402], ["Si", 0.3768, 0.133, 0.0408], ["Si", 0.1211, 0.8765, 0.0403], ["Si", 0.3811, 0.6307, 0.0378], ["Si", 0.6251, 0.3834, 0.041], ["Si", 0.876, 0.1283, 0.0391], ["Si", 0.6214, 0.871, 0.0389], ["Si", 0.8707, 0.6284, 0.0422], ["Si", 0.0263, 0.2348, 0.0002], ["Si", 0.231, 0.0245, 0.0037], ["Si", 0.9736, 0.7667, 0.0013], ["Si", 0.2723, 0.4865, 0.9999], ["Si", 0.4841, 0.28, 0.001], ["Si", 0.7667, 0.9791, 0.0018], ["Si", 0.5241, 0.7308, 0.9932], ["Si", 0.7337, 0.524, 0.0006], ["La", 0.8642, 0.9009, 0.9087], ["La", 0.2188, 0.7843, 0.5285], ["O", 0.147, 0.3831, 0.8842], ["O", 0.7846, 0.9784, 0.6956], ["Ca", 0.6777, 0.8841, 0.7463], ["La", 0.8692, 0.8519, 0.4877], ["O", 0.8837, 0.1026, 0.5988], ["O", 0.4169, 0.7681, 0.6262], ["O", 0.5462, 0.2364, 0.9596], ["O", 0.969, 0.4449, 0.4437], ["O", 0.0857, 0.9239, 0.9063], ["Ca", 0.0235, 0.496, 0.9326], ["O", 0.8341, 0.703, 0.7465], ["Ca", 0.7863, 0.9345, 0.5726], ["Ca", 0.5598, 0.7727, 0.5783], ["O", 0.1747, 0.1076, 0.8404], ["O", 0.2678, 0.7999, 0.4508], ["O", 0.0676, 0.7097, 0.8035], ["La", 0.7652, 0.2411, 0.9361], ["O", 0.5443, 0.9885, 0.8815], ["La", 0.7175, 0.1196, 0.6459], ["O", 0.4323, 0.3038, 0.8445], ["O", 0.7982, 0.4657, 0.9615], ["O", 0.2233, 0.5382, 0.9577], ["O", 0.8085, 0.7574, 0.6083], ["Ca", 0.3655, 0.5845, 0.5968], ["O", 0.6759, 0.0799, 0.7735], ["La", 0.2246, 0.7738, 0.9388], ["Ca", 0.4501, 0.6833, 0.682], ["Ca", 0.7623, 0.4833, 0.4537], ["Ca", 0.2629, 0.0165, 0.4593], ["O", 0.7315, 0.4464, 0.517], ["O", 0.8778, 0.1203, 0.8938], ["O", 0.3811, 0.3708, 0.4222], ["O", 0.2707, 0.0061, 0.525], ["O", 0.6508, 0.6032, 0.6838], ["O", 0.1292, 0.4467, 0.7777], ["Ca", 0.5359, 0.7514, 0.4768], ["La", 0.02, 0.6992, 0.6046], ["Ca", 0.7878, 0.6097, 0.5549], ["O", 0.3755, 0.3794, 0.9868], ["O", 0.1072, 0.8812, 0.5832], ["O", 0.1179, 0.3004, 0.6222], ["Ca", 0.437, 0.9632, 0.6486], ["La", 0.8363, 0.7075, 0.8179], ["Ca", 0.3922, 0.0986, 0.8497], ["O", 0.5438, 0.3909, 0.7509], ["O", 0.6004, 0.7598, 0.8025], ["O", 0.6321, 0.6257, 0.9828], ["O", 0.9848, 0.2887, 0.9573], ["La", 0.3235, 0.4592, 0.7378], ["O", 0.7428, 0.3188, 0.6163], ["O", 0.0343, 0.0151, 0.4471], ["O", 0.7352, 0.3531, 0.8799], ["La", 0.1813, 0.5575, 0.835], ["La", 0.8172, 0.2619, 0.5513], ["O", 0.6893, 0.7981, 0.5234], ["O", 0.9647, 0.593, 0.6748], ["Ca", 0.7913, 0.0804, 0.8304], ["O", 0.5127, 0.1664, 0.6732], ["O", 0.3044, 0.2417, 0.743], ["O", 0.2958, 0.963, 0.966], ["O", 0.8128, 0.0458, 0.514], ["La", 0.5171, 0.7876, 0.8676], ["La", 0.7409, 0.4902, 0.7327], ["O", 0.3118, 0.0914, 0.6112], ["Ca", 0.0537, 0.6409, 0.7377], ["La", 0.937, 0.3927, 0.6459], ["La", 0.3954, 0.7764, 0.7711], ["Ca", 0.1446, 0.235, 0.7878], ["O", 0.3287, 0.169, 0.9118], ["O", 0.5394, 0.5274, 0.4527], ["O", 0.9319, 0.5582, 0.8731], ["O", 0.2079, 0.2149, 0.4445], ["O", 0.2682, 0.6636, 0.7251], ["O", 0.3555, 0.373, 0.5756], ["La", 0.5505, 0.4579, 0.8218], ["La", 0.3708, 0.3737, 0.9061], ["O", 0.9407, 0.4908, 0.586], ["La", 0.3235, 0.285, 0.6383], ["O", 0.4165, 0.7136, 0.5308], ["O", 0.1267, 0.1258, 0.9875], ["O", 0.0169, 0.7053, 0.9599], ["O", 0.5789, 0.5553, 0.5802], ["Ca", 0.8033, 0.7455, 0.6754], ["O", 0.7271, 0.752, 0.8845], ["O", 0.9611, 0.7355, 0.5309], ["O", 0.3724, 0.5667, 0.799], ["O", 0.2511, 0.7279, 0.8759], ["O", 0.3475, 0.9078, 0.8196], ["O", 0.1224, 0.6263, 0.4221], ["O", 0.7808, 0.2616, 0.4475], ["O", 0.8763, 0.8724, 0.4126], ["Ca", 0.005, 0.2331, 0.4643], ["O", 0.7348, 0.7091, 0.4434], ["O", 0.8736, 0.8762, 0.9881], ["O", 0.8982, 0.9055, 0.8393], ["O", 0.7698, 0.4916, 0.8026], ["O", 0.7143, 0.0256, 0.9593], ["O", 0.9325, 0.2027, 0.7962], ["Ca", 0.7159, 0.5573, 0.9059], ["O", 0.5943, 0.9902, 0.6003], ["La", 0.9019, 0.3758, 0.8392], ["Ca", 0.604, 0.4592, 0.6374], ["Ca", 0.8438, 0.1397, 0.7386], ["La", 0.1125, 0.0849, 0.5777], ["O", 0.184, 0.6125, 0.5707], ["Ca", 0.4845, 0.0338, 0.942], ["La", 0.1179, 0.1531, 0.9046], ["O", 0.0251, 0.2508, 0.5312], ["O", 0.4005, 0.4791, 0.6623], ["La", 0.5195, 0.4295, 0.5272], ["O", 0.5163, 0.5435, 0.8842], ["O", 0.4897, 0.8717, 0.7162], ["O", 0.6313, 0.1192, 0.4125], ["Ca", 0.6509, 0.1099, 0.4812], ["Ca", 0.4401, 0.09, 0.559], ["O", 0.5765, 0.2234, 0.5296], ["La", 0.1325, 0.8926, 0.838], ["Ca", 0.1265, 0.4123, 0.5616], ["O", 0.8125, 0.3058, 0.7015], ["O", 0.4696, 0.7856, 0.9525], ["La", 0.5057, 0.1796, 0.7396], ["O", 0.4932, 0.9701, 0.4503]]}, "structure_after_r2scan": {"lattice_angstrom": [[10.88, 0.0, 0.0], [0.0, 10.88, 0.0], [0.0, 0.0, 33.687]], "sites_fractional": [["Si", 0.9815, 0.9725, 0.403], ["Si", 0.2698, 0.2696, 0.4046], ["Si", 0.0242, 0.5125, 0.4047], ["Si", 0.2228, 0.728, 0.4084], ["Si", 0.5203, 0.0095, 0.4026], ["Si", 0.7335, 0.2231, 0.4017], ["Si", 0.4779, 0.4759, 0.4092], ["Si", 0.7703, 0.7597, 0.399], ["Si", 0.1321, 0.3767, 0.3632], ["Si", 0.3743, 0.1222, 0.3648], ["Si", 0.1256, 0.8677, 0.3639], ["Si", 0.373, 0.6227, 0.3685], ["Si", 0.6234, 0.3753, 0.3658], ["Si", 0.8798, 0.1213, 0.363], ["Si", 0.6249, 0.8694, 0.3619], ["Si", 0.8823, 0.6179, 0.3624], ["Si", 0.0028, 0.2516, 0.3236], ["Si", 0.2489, 0.9982, 0.3239], ["Si", 0.0003, 0.7485, 0.3221], ["Si", 0.2535, 0.503, 0.3232], ["Si", 0.4997, 0.249, 0.3238], ["Si", 0.7501, 0.9992, 0.3224], ["Si", 0.4951, 0.7448, 0.3241], ["Si", 0.7487, 0.4978, 0.3236], ["Si", 0.125, 0.125, 0.2826], ["Si", 0.375, 0.375, 0.2826], ["Si", 0.125, 0.625, 0.2826], ["Si", 0.375, 0.875, 0.2826], ["Si", 0.625, 0.125, 0.2826], ["Si", 0.875, 0.375, 0.2826], ["Si", 0.625, 0.625, 0.2826], ["Si", 0.875, 0.875, 0.2826], ["Si", 0.0, 0.0, 0.2422], ["Si", 0.25, 0.25, 0.2422], ["Si", 0.0, 0.5, 0.2422], ["Si", 0.25, 0.75, 0.2422], ["Si", 0.5, 0.0, 0.2422], ["Si", 0.75, 0.25, 0.2422], ["Si", 0.5, 0.5, 0.2422], ["Si", 0.75, 0.75, 0.2422], ["Si", 0.125, 0.375, 0.2019], ["Si", 0.375, 0.125, 0.2019], ["Si", 0.125, 0.875, 0.2019], ["Si", 0.375, 0.625, 0.2019], ["Si", 0.625, 0.375, 0.2019], ["Si", 0.875, 0.125, 0.2019], ["Si", 0.625, 0.875, 0.2019], ["Si", 0.875, 0.625, 0.2019], ["Si", 0.0, 0.25, 0.1615], ["Si", 0.25, 0.0, 0.1615], ["Si", 0.0, 0.75, 0.1615], ["Si", 0.25, 0.5, 0.1615], ["Si", 0.5, 0.25, 0.1615], ["Si", 0.75, 0.0, 0.1615], ["Si", 0.5, 0.75, 0.1615], ["Si", 0.75, 0.5, 0.1615], ["Si", 0.125, 0.125, 0.1211], ["Si", 0.375, 0.375, 0.1211], ["Si", 0.125, 0.625, 0.1211], ["Si", 0.375, 0.875, 0.1211], ["Si", 0.625, 0.125, 0.1211], ["Si", 0.875, 0.375, 0.1211], ["Si", 0.625, 0.625, 0.1211], ["Si", 0.875, 0.875, 0.1211], ["Si", 0.9979, 0.0009, 0.0804], ["Si", 0.2491, 0.2528, 0.0813], ["Si", 0.9991, 0.5007, 0.0802], ["Si", 0.2497, 0.7511, 0.079], ["Si", 0.4989, 0.0005, 0.0795], ["Si", 0.7492, 0.2515, 0.0797], ["Si", 0.4977, 0.5044, 0.0807], ["Si", 0.7455, 0.7529, 0.0816], ["Si", 0.127, 0.3782, 0.0398], ["Si", 0.3751, 0.1314, 0.0403], ["Si", 0.1197, 0.8749, 0.039], ["Si", 0.3793, 0.6304, 0.0375], ["Si", 0.6238, 0.3814, 0.0405], ["Si", 0.8748, 0.1269, 0.0386], ["Si", 0.6197, 0.8704, 0.0387], ["Si", 0.8697, 0.6281, 0.0422], ["Si", 0.0252, 0.2331, 0.9998], ["Si", 0.2304, 0.0236, 0.0023], ["Si", 0.9693, 0.7653, 1.0], ["Si", 0.2695, 0.4864, 0.9996], ["Si", 0.48, 0.2792, 0.0004], ["Si", 0.7642, 0.9779, 0.0012], ["Si", 0.5216, 0.7313, 0.9927], ["Si", 0.7324, 0.5243, 0.0007], ["La", 0.8505, 0.9015, 0.9068], ["La", 0.2054, 0.7761, 0.5266], ["O", 0.1501, 0.3752, 0.8873], ["O", 0.7626, 0.9667, 0.6959], ["Ca", 0.654, 0.8715, 0.7467], ["La", 0.8531, 0.8396, 0.4894], ["O", 0.8691, 0.0986, 0.5992], ["O", 0.4041, 0.7599, 0.6252], ["O", 0.5388, 0.235, 0.9585], ["O", 0.9622, 0.4414, 0.4413], ["O", 0.0719, 0.9249, 0.9055], ["Ca", 0.0198, 0.4921, 0.931], ["O", 0.8199, 0.6915, 0.746], ["Ca", 0.7754, 0.9283, 0.5739], ["Ca", 0.5494, 0.7629, 0.5785], ["O", 0.1649, 0.1069, 0.8385], ["O", 0.2658, 0.7938, 0.4492], ["O", 0.0651, 0.7143, 0.7993], ["La", 0.7598, 0.2426, 0.9366], ["O", 0.5638, 0.9959, 0.8758], ["La", 0.7014, 0.1144, 0.6466], ["O", 0.4241, 0.3075, 0.8421], ["O", 0.7967, 0.4681, 0.9612], ["O", 0.2178, 0.5395, 0.9579], ["O", 0.7882, 0.7454, 0.6072], ["Ca", 0.3497, 0.5775, 0.5954], ["O", 0.6501, 0.0691, 0.7734], ["La", 0.2157, 0.7723, 0.9378], ["Ca", 0.4328, 0.6721, 0.6812], ["Ca", 0.7554, 0.4788, 0.4544], ["Ca", 0.2557, 0.011, 0.4584], ["O", 0.7165, 0.4336, 0.5159], ["O", 0.8645, 0.1286, 0.891], ["O", 0.3768, 0.3674, 0.4197], ["O", 0.2569, 0.9942, 0.5235], ["O", 0.6347, 0.5943, 0.6833], ["O", 0.1104, 0.4406, 0.7752], ["Ca", 0.5212, 0.7432, 0.4766], ["La", 0.9989, 0.687, 0.6018], ["Ca", 0.7679, 0.5945, 0.5544], ["O", 0.3731, 0.3801, 0.986], ["O", 0.0698, 0.8745, 0.5769], ["O", 0.1024, 0.2895, 0.6203], ["Ca", 0.4229, 0.9542, 0.6482], ["La", 0.8345, 0.6955, 0.8174], ["Ca", 0.3857, 0.1015, 0.8457], ["O", 0.5275, 0.3891, 0.7493], ["O", 0.5752, 0.7431, 0.8011], ["O", 0.6284, 0.6239, 0.9819], ["O", 0.9808, 0.286, 0.9569], ["La", 0.306, 0.4506, 0.7373], ["O", 0.7233, 0.3113, 0.6145], ["O", 0.0309, 0.0131, 0.4463], ["O", 0.7167, 0.3633, 0.8837], ["La", 0.1615, 0.5511, 0.8348], ["La", 0.8026, 0.2522, 0.551], ["O", 0.6735, 0.7867, 0.5224], ["O", 0.9418, 0.5763, 0.6739], ["Ca", 0.7498, 0.066, 0.833], ["O", 0.493, 0.1583, 0.6709], ["O", 0.2859, 0.232, 0.742], ["O", 0.2931, 0.9632, 0.9639], ["O", 0.7978, 0.0359, 0.5145], ["La", 0.5092, 0.7909, 0.8647], ["La", 0.7296, 0.4818, 0.7314], ["O", 0.2961, 0.0799, 0.6094], ["Ca", 0.0409, 0.6294, 0.736], ["La", 0.9204, 0.3781, 0.6449], ["La", 0.3659, 0.7709, 0.7699], ["Ca", 0.1227, 0.2287, 0.7858], ["O", 0.3294, 0.1587, 0.9077], ["O", 0.5317, 0.5229, 0.4516], ["O", 0.9503, 0.5479, 0.8643], ["O", 0.2043, 0.2115, 0.443], ["O", 0.2508, 0.6539, 0.7218], ["O", 0.3369, 0.3671, 0.5733], ["La", 0.535, 0.4691, 0.8195], ["La", 0.3673, 0.3694, 0.9048], ["O", 0.9247, 0.4768, 0.5851], ["La", 0.3088, 0.2751, 0.6364], ["O", 0.4012, 0.7084, 0.5305], ["O", 0.1274, 0.1265, 0.9863], ["O", 0.0101, 0.7025, 0.9585], ["O", 0.5615, 0.5448, 0.579], ["Ca", 0.7856, 0.7363, 0.6751], ["O", 0.7217, 0.7404, 0.8828], ["O", 0.9381, 0.7074, 0.5285], ["O", 0.3529, 0.5638, 0.7955], ["O", 0.2306, 0.7246, 0.8751], ["O", 0.3416, 0.9043, 0.8217], ["O", 0.1192, 0.6221, 0.42], ["O", 0.7763, 0.2571, 0.4466], ["O", 0.8705, 0.8698, 0.4127], ["Ca", 0.0001, 0.2295, 0.4635], ["O", 0.7248, 0.7045, 0.4413], ["O", 0.8694, 0.8745, 0.9866], ["O", 0.8816, 0.9004, 0.8384], ["O", 0.755, 0.4831, 0.8015], ["O", 0.7097, 0.0248, 0.9589], ["O", 0.9102, 0.1979, 0.7948], ["Ca", 0.6818, 0.5581, 0.9103], ["O", 0.5811, 0.9803, 0.5997], ["La", 0.878, 0.359, 0.8395], ["Ca", 0.5868, 0.4504, 0.637], ["Ca", 0.8219, 0.126, 0.7397], ["La", 0.0964, 0.0786, 0.5757], ["O", 0.1673, 0.6072, 0.5692], ["Ca", 0.4825, 0.0346, 0.938], ["La", 0.1146, 0.1518, 0.9038], ["O", 0.0129, 0.2423, 0.5298], ["O", 0.383, 0.4694, 0.6598], ["La", 0.5039, 0.4155, 0.5265], ["O", 0.4932, 0.5487, 0.8829], ["O", 0.4683, 0.8583, 0.7158], ["O", 0.6264, 0.1172, 0.4107], ["Ca", 0.6412, 0.1034, 0.4801], ["Ca", 0.4274, 0.0732, 0.558], ["O", 0.5582, 0.211, 0.5278], ["La", 0.1206, 0.8912, 0.838], ["Ca", 0.1115, 0.4045, 0.5605], ["O", 0.7872, 0.2867, 0.6997], ["O", 0.47, 0.7859, 0.9514], ["La", 0.4911, 0.1782, 0.7379], ["O", 0.4855, 0.9671, 0.4478]]}, "definitions": "The barrier for holes is the channel's valence edge less the insulator's, and that for electrons is the insulator's conduction edge less the channel's. By our own rule, the glass's valence edge passes over one filled level for every 20 anions, which in oxides usually puts it 0.2 to 0.7 eV under the highest, and with nitrogen can put it further. Its conduction edge passes over up to as many empty levels that are spread over fewer than ten atoms.", "run_times": ["r²SCAN and HSE06 on the channel's crystal in our DFT code (8 atoms): 26 s on 16 vCPUs (Intel Xeon).", "melt, quench and vibrations of the glass with PET-MAD, 6 runs (99 atoms): 1,906 to 2,664 s each on 4 vCPUs (AMD EPYC).", "r²SCAN relaxation of the glass in our DFT code, 6 runs (99 atoms): 201 to 595 s each on 16 vCPUs (AMD EPYC).", "levels of the glass in our DFT code, once with HSE06 and twice with dielectric-dependent PBE0, 6 runs (99 atoms): 333 to 953 s each on 16 vCPUs (AMD EPYC, Intel Xeon).", "melt and quench of the insulator on the channel with PET-MAD, 10 runs (212 atoms): 420 to 1,772 s each on 16 vCPUs (AMD EPYC, Intel Xeon).", "r²SCAN relaxation of the stack in our DFT code, 10 runs (212 atoms): 165 to 870 s each on 16 vCPUs (AMD EPYC, Intel Xeon)."]}